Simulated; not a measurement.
{"formula": "NiSi(BO3)2", "space_group": "R-3", "property": "band gap", "method": {"name": "HSE06, without phonons or spin–orbit coupling", "program": "dft", "known_error": "In our tests on 44 magnetic insulators of 3d metals, HSE06 missed the measured gap, mostly an edge of absorption, by 0.7 eV on average, and was usually too wide."}, "notes": ["The least direct gap is taken within one spin.", "HSE06's band edges were sought on its k-mesh, at points where the ground state's bands lie at or near their edges, and where its own levels pointed to a narrower gap. So a place that symmetry doesn't fix is usually taken from those bands, and is only rough.", "Excitations within a partly filled d shell can absorb light far below this gap.", "Coordinates of k are in the reciprocal axes of the conventional cell.", "The remaining notes are on the crystal's structure and ground state.", "r²SCAN+U can choose the wrong magnetic order, or give one to a crystal that really has none."], "caution": "The crystal's structure or ground state is in some doubt; see the notes after the results.", "values": {"band_gap_eV": 5.78, "gap_type": "indirect", "valence_top_at": "zone-boundary point k = (0.5, 0, 0.5)", "conduction_bottom_at": "near k = (0.38, −0.29, 0.33)", "least_direct_gap_eV": 5.93, "least_direct_gap_at": "zone-boundary point k = (0.5, 0, 0.5)", "sizes_of_the_largest_moments_within_atomic_spheres_μB": {"Ni": 1.75}}, "structure": {"cell": {"a": 4.482, "c": 13.926}, "sites": [["Ni", "3a", 0, 0, 0], ["Si", "3b", 0, 0, 0.5], ["B", "6c", 0, 0, 0.2403], ["O", "18f", 0.0107, 0.3787, 0.9086]], "relaxed_in": "r²SCAN+U (U = 2.4 eV on Ni)", "starting_structure": "a calculated one from the Alexandria database"}, "ground_state": {"method": "r²SCAN+U", "program": "dft", "energy_above_hull_meV_per_atom": 47, "band_gap_eV": 4.49, "magnetic_order": "ferromagnetic", "kind_of_order_is_decided_in_this_method": false}, "notes_on_the_results": {"notes": ["Both edges belong to the minority spin.", "The remaining notes are on the crystal's structure and ground state.", "The magnetic order is undecided, since the lowest states are too close to rank with confidence.", "The gap depends on the order: in r²SCAN+U and on the same k-points, another state, with opposed spins and no net moment, has a gap that is 0.08 eV wider."]}, "run_times": {"this_property": ["HSE06 single point with band energies (10 atoms, 81 k-points, bands at 6 k-points, spin-polarised): 30 s on 16 vCPUs (AMD EPYC)."]}}